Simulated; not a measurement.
{"formula": "Ca3ZnIn3", "space_group": "C2/m", "property": "relaxed structure and formation energy", "method": {"name": "r²SCAN", "program": "dft", "known_error": "On alloys and other crystals with few anions or none in our tests, it missed measured formation enthalpies by 0.05 eV per atom and volumes by 1.5% on average. Its competing phases and elements may have used any of our builds. Put on one zero, their energies agreed within 0.13 meV per atom in nine of ten, but about one magnetic run in fifty ended in another state."}, "notes": ["A learned potential took the relaxation's first steps, and DFT finished it. No distortion of lower symmetry was looked for, except any that an order of spins or orbitals brings, so the crystal may be unstable against one.", "The hull is built from a list of measured and predicted phases of these elements, in the same method. Most of those were relaxed by a learned potential and then loosely by DFT, which in a few left the potential's cell as it was.", "The states at the Fermi level are averaged over about 0.1 eV.", "A label such as Ca1 counts that element's sites, in the structure's order.", "The formation energy is relative to fcc Ca, hcp Zn and tetragonal In.", "Our list of phases has no other structure of this formula, so none was compared."], "structure": {"cell": {"a": 11.555, "b": 4.565, "c": 15.743, "beta": 109.4}, "sites": [["Ca", "4i", 0.035, 0, 0.3877], ["Ca", "4i", 0.1055, 0, 0.9203], ["Ca", "4i", 0.2451, 0, 0.2327], ["Zn", "4i", 0.2601, 0, 0.6089], ["In", "4i", 0.3587, 0, 0.4567], ["In", "4i", 0.3876, 0, 0.9219], ["In", "4i", 0.4668, 0, 0.7617]], "relaxed_in": "r²SCAN", "before_relaxation": {"source": "a calculated one from the Alexandria database", "space_group": "C2/m", "cell": {"a": 11.596, "b": 4.569, "c": 15.906, "beta": 109.07}, "sites": [["Ca", "4i", 0.0312, 0, 0.3863], ["Ca", "4i", 0.1062, 0, 0.9206], ["Ca", "4i", 0.2428, 0, 0.2333], ["Zn", "4i", 0.2632, 0, 0.6119], ["In", "4i", 0.3574, 0, 0.4582], ["In", "4i", 0.3867, 0, 0.9225], ["In", "4i", 0.4712, 0, 0.7632]]}}, "values": {"formation_energy_eV_per_atom": -0.497, "energy_above_hull_meV_per_atom": 39, "cohesive_energy_eV_per_atom": 2.63, "band_gap_eV": 0.0, "states_at_fermi_level_per_eV_per_atom": 0.53, "unenhanced_sommerfeld_coefficient_mJ_per_K2_per_mol_of_atoms": 1.25, "density_g_per_cm3": 4.49, "volume_Å3_per_atom": 27.98, "magnetic_order": "none", "dimensions_of_bonding": 3, "is_polar": false, "nearest_neighbours_Å": {"Zn–In": 2.69, "In–In": 2.92, "Ca–In": 3.25}, "neighbours": {"Ca1": "7 In (4 at 3.27, 2 at 3.47 and 1 at 3.53 Å), 4 Zn (2 at 3.28, 1 at 3.43 and 1 at 3.59 Å) and 2 Ca at 3.88 and 3.97 Å", "Ca2": "7 In at 3.25 to 3.41 Å and 6 Ca at 3.97 to 4.13 Å", "Ca3": "6 In at 3.30 to 3.37 Å, 2 Zn at 3.40 Å and 6 Ca (2 at 3.97, 2 at 4.09 and 2 at 4.12 Å)", "Zn": "4 In (2 at 2.69, 1 at 2.77 and 1 at 2.97 Å) and 6 Ca at 3.28 to 3.59 Å", "In1": "3 Zn (2 at 2.69 and 1 at 2.97 Å), 1 In at 3.09 Å and 6 Ca at 3.27 to 3.53 Å", "In2": "2 In at 2.92 and 2.95 Å (106° apart) and 7 Ca at 3.25 to 3.41 Å", "In3": "1 Zn at 2.77 Å, 1 In at 2.95 Å and 7 Ca (2 at 3.27, 1 at 3.30 and 4 at 3.37 Å)"}, "lowest_mixture_of_other_formulas": [{"formula": "CaIn", "space_group": "I4/mmm", "share_of_atoms": 0.571, "formation_energy_eV_per_atom": -0.586, "structure_is_from": "the Materials Project"}, {"formula": "CaZnIn", "space_group": "Pnma", "share_of_atoms": 0.429, "formation_energy_eV_per_atom": -0.47, "structure_is_from": "OQMD"}], "energy_above_that_mixture_meV_per_atom": 39}, "notes_on_the_results": {"notes": ["No moments survive from a start with parallel spins."]}, "run_times": {"relaxation_and_ground_state": ["The learned potential PET-MAD, first guess at the structure, which DFT may not use (14 atoms): 12 s on 4 vCPUs (AMD EPYC).", "r²SCAN single point (14 atoms, 25 k-points, spin-polarised): 36 s on 4 vCPUs (Intel Xeon).", "r²SCAN single point, 3 runs (14 atoms): from 10 s (108 k-points, spin-polarised, light settings) to 15 s (288 k-points) on 16 vCPUs, summing to 37 s.", "r²SCAN relaxation (14 atoms, 120 k-points, 5 steps): 11 s on 16 vCPUs (AMD EPYC).", "r²SCAN single point with band energies (14 atoms, 120 k-points, bands at 180 k-points): 22 s on 16 vCPUs (AMD EPYC).", "Together these used 22 vCPU-minutes."]}}